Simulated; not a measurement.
{"formula": "Y2AlCrO6", "space_group": "P2_1/c", "property": "refractive index and optical absorption", "method": {"name": "r²SCAN+U by independent particles, moved to HSE06's gap, without excitons, local fields, phonons or spin–orbit coupling", "program": "dft", "known_error": "We have no test on magnets, and in our tests on 54 other crystals with direct gaps over 1.2 eV, it missed the refractive index measured below the gap by 3% on average."}, "notes": ["In a magnet one shift for all transitions is crude, and those within an ion's own shell, which colour many such crystals, are missing.", "The onsets share the error of HSE06's gap. In our tests on 44 magnetic insulators of 3d metals, HSE06 missed the measured gap, mostly an edge of absorption, by 0.7 eV on average, and was usually too wide.", "The remaining notes are on the crystal's structure and ground state.", "In our tests on oxides, the gap in r²SCAN with a U missed measured ones by 0.5 eV on average, and was about as often too wide as too narrow.", "r²SCAN+U can choose the wrong magnetic order, or give one to a crystal that really has none."], "caution": "The crystal's structure or ground state is in some doubt; see the notes after the results.", "structure": {"cell": {"a": 5.217, "b": 5.436, "c": 9.102, "beta": 124.91}, "sites": [["Y", "4e", 0.265, 0.0611, 0.75], ["Al", "2a", 0, 0, 0], ["Cr", "2d", 0.5, 0, 0.5], ["O", "4e", 0.1481, 0.0293, 0.2442], ["O", "4e", 0.2447, 0.7068, 0.051], ["O", "4e", 0.3443, 0.1963, 0.049]], "relaxed_in": "r²SCAN+U (U = 1 eV on Cr)", "starting_structure": "a calculated one from the Open Quantum Materials Database"}, "values": {"refractive_index_at_long_wavelengths": 1.98, "electronic_permittivity": 3.94, "refractive_index_at_589_nm": 2.01, "refractive_index_at_589_nm_by_polarisation": {"nearly perpendicular to the ab plane": 2.0, "at 16° from b": 2.02, "at 18° from a": 2.02}, "birefringence_at_long_wavelengths": 0.025, "birefringence_at_589_nm": 0.027, "abbe_number": 48, "onset_of_direct_absorption_at_1_per_μm_eV": 5.32, "onset_above_band_gap_eV": 0.21, "onset_of_direct_absorption_at_10_per_μm_eV": 6.61, "direct_absorption_at_589_nm_per_μm": 0, "efficiency_of_an_ideal_solar_cell_0.5_μm_thick_by_direct_absorption_percent": 0.0}, "ground_state": {"method": "r²SCAN+U", "program": "dft", "energy_above_hull_meV_per_atom": 3, "magnetic_order": "antiferromagnetic", "kind_of_order_is_decided_in_this_method": false}, "notes_on_the_results": {"notes": ["Every transition is moved up by 1.47 eV, which makes the least direct gap 5.17 eV, as in HSE06. The band gap in HSE06 is 5.11 eV, and without phonons nothing is absorbed between the two.", "The transition across r²SCAN+U's least direct gap is forbidden or nearly so: its Kane energy 2|p|²/m is under 0.01 eV. The first transition at that point whose mean Kane energy is 1 eV or more lies 1.72 eV higher.", "Some polarisation reaches 1 per μm at 5.28 eV, and at 5.44 eV all of them do, a spread of 0.17 eV. The first polarisation lies at 42° from b and the last at 42° from c, 90° apart. In between, the strongest absorption falls back to 1.7 per μm, at 5.40 eV.", "Up to 12 eV, the mean ε₂, smoothed, has peaks of 0.42 at 5.7 eV, 3.6 at 7.3 eV, 6.1 at 10.1 eV and 6.0 at 11.4 eV.", "The remaining notes are on the crystal's structure and ground state.", "The magnetic order is undecided, since the lowest states are too close to rank with confidence.", "The gap depends on the order: in r²SCAN+U and on the same k-points, another state, with a net moment of 3.0 μB per formula unit, has a gap that is 0.23 eV narrower."]}, "run_times": {"this_property": ["HSE06 single point with band energies (40 atoms, 12 k-points, bands at 4 k-points, spin-polarised): 1.8 min on 16 vCPUs (AMD EPYC).", "r²SCAN+U single point with independent-particle optics, 2 runs (40 atoms, 96 k-points, spin-polarised): 81 s (1 k-point for the optics, 122 empty bands) and 2.0 h (161 empty bands) on 16 vCPUs (AMD EPYC).", "Together these used 34 vCPU-hours."]}}